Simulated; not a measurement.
{"formula": "SrCaCuO3", "space_group": "Imm2", "property": "refractive index and optical absorption", "method": {"name": "r²SCAN by independent particles, moved to HSE06's gap, without excitons, local fields, phonons or spin–orbit coupling", "program": "dft", "known_error": "We have no test on magnets, and in our tests on 54 other crystals with direct gaps over 1.2 eV, it missed the refractive index measured below the gap by 3% on average."}, "notes": ["The onsets share the error of HSE06's gap. In our tests on nine magnetic oxides of copper, HSE06's gap was always wider than the measured one, by 1.4 eV on average.", "The remaining notes are on the crystal's structure and ground state.", "r²SCAN can choose the wrong magnetic order, or give one to a crystal that really has none."], "caution": "Some of these results are doubtful; see the notes after them.", "values": {"refractive_index_at_long_wavelengths": 2.1, "electronic_permittivity": 4.49, "refractive_index_at_589_nm": 2.22, "refractive_index_at_589_nm_by_polarisation": {"along a": 1.88, "along b": 2.76, "along c": 2.03}, "birefringence_at_long_wavelengths": 0.622, "birefringence_at_589_nm": 0.878, "abbe_number": 10, "onset_of_direct_absorption_at_1_per_μm_eV": 3.53, "onset_above_band_gap_eV": 0.31, "onset_of_direct_absorption_at_10_per_μm_eV": 3.53, "direct_absorption_at_589_nm_per_μm": 0, "efficiency_of_an_ideal_solar_cell_0.5_μm_thick_by_direct_absorption_percent": 1.0}, "structure": {"cell": {"a": 3.383, "b": 3.858, "c": 12.383}, "sites": [["Sr", "2a", 0, 0, 0], ["Ca", "2a", 0, 0, 0.2963], ["Cu", "2a", 0, 0, 0.6493], ["O", "2a", 0, 0, 0.4892], ["O", "2a", 0, 0, 0.8042], ["O", "2b", 0, 0.5, 0.6551]], "relaxed_in": "r²SCAN", "starting_structure": "a calculated one from the Materials Project"}, "ground_state": {"method": "r²SCAN", "program": "dft", "energy_above_hull_meV_per_atom": 20, "magnetic_order": "antiferromagnetic"}, "notes_on_the_results": {"notes": ["Every transition is moved up by 2.26 eV, which makes the least direct gap 3.53 eV, as in HSE06. The band gap in HSE06 is 3.22 eV, and without phonons nothing is absorbed between the two.", "The transition across r²SCAN's least direct gap is allowed: its Kane energy 2|p|²/m is 1.15 eV, as a mean over polarisations (0.00 along a, 3.4 along b and 0.00 along c).", "The polarisations' onsets lie close together: their spread, from where one reaches 1 per μm to where all do, is 0.02 eV.", "Up to 11 eV, the mean ε₂, smoothed by 0.1 eV, has peaks of 14 at 3.6 eV, 1.1 at 5.0 eV, 5.2 at 6.7 eV and 3.6 at 10.9 eV.", "The mean indices, the absorption, its onsets and the efficiency are from n and k averaged over the three principal polarisations, whose permittivities are the eigenvalues of the complex tensor. The electronic permittivity is the mean of those eigenvalues in the static limit, and so needn't be the mean index squared.", "The shift exceeds the gap that it corrects, so the strength of the absorption near the edge is uncertain. Where that absorption is strong, the index is uncertain too, even at long wavelengths. In a magnet one shift for all transitions is crude, and those within an ion's own shell, which colour many such crystals, are missing.", "The remaining notes are on the crystal's structure and ground state.", "Without a U, the gap in r²SCAN of a compound with moments on an open d shell can be several times too narrow."]}, "run_times": {"this_property": ["HSE06 single point with band energies (12 atoms, 48 k-points, bands at 8 k-points, spin-polarised): 39 s on 16 vCPUs (AMD EPYC).", "r²SCAN single point with independent-particle optics (12 atoms, 256 k-points, 113 bands, k·p interpolation between the k-points, spin-polarised): 67 s on 16 vCPUs (AMD EPYC).", "r²SCAN single point with independent-particle optics (12 atoms, 256 k-points, 1 k-point for the optics, 36 empty bands, spin-polarised): 33 s on 16 vCPUs (AMD EPYC).", "Together these used 37 vCPU-minutes."]}}